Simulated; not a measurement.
{"formula": "La3Zn3Sn2", "space_group": "Cmcm", "property": "Mössbauer parameters", "of": {"nucleus": "119Sn"}, "method": {"name": "r²SCAN", "program": "dft", "known_error": "In our tests its isomer shifts missed 27 measured ones by 0.12 mm/s on average, and its splittings were typically a quarter off, and too large for tin(II)."}, "notes": ["The parameters are for atoms at rest. Velocities are for the γ ray of 23.87 keV. The splitting has the sign of eQVzz, for the excited level's tabulated quadrupole moment Q of −132 mb (Stone, IAEA, INDC(NDS)-0833, 2021).", "The isomer shift is against CaSnO₃ or SnO₂, from the density at the nucleus by a straight line that is fitted to the measured shifts of 27 sites. How well it ranks similar crystals hasn't been tested.", "Spin–orbit coupling is left out, which can move the gradients at and beside Sn. In our tests it moved some heavy elements' by next to nothing, and Bi's in Bi₂Se₃ by over half.", "Where the asymmetry is near 1, the signs and Vzz's axis say little."], "structure": {"cell": {"a": 4.468, "b": 11.946, "c": 16.401}, "sites": [["La", "4c", 0, 0.0654, 0.25], ["La", "8f", 0, 0.3594, 0.0941], ["Zn", "4c", 0, 0.7981, 0.25], ["Zn", "8f", 0, 0.0675, 0.0531], ["Sn", "8f", 0, 0.3452, 0.6145]], "relaxed_in": "r²SCAN", "starting_structure": "a guess, made by putting other elements into a known structure and scaling its cell"}, "values": {"sites": {"Sn": {"isomer_shift_mm_per_s": 1.78, "quadrupole_splitting_mm_per_s": 0.68, "Vzz_1e21_V_per_m2": -7.4, "asymmetry": 0.82, "Vzz_axis": "at 90° to its shortest bond (to Zn)"}}}, "ground_state": {"method": "r²SCAN", "program": "dft", "energy_above_hull_meV_per_atom": 82, "magnetic_order": "none"}, "notes_on_the_results": {"notes": ["By Löwdin's projections, Sn's valence shell holds 1.46 s and 3.56 p electrons, of which the p orbital along the axis of Vzz holds 1.20 electrons, and the two across it 1.18 each on average. These counts move charge from anions to cations, so they compare only between sites with like neighbours, and to about 0.03 electron. In our tests an imbalance of under 0.2 electron followed the gradient poorly. In a few test crystals an s electron was worth about +3.6 mm/s of shift, and a p electron −0.4."]}, "run_times": {"this_property": ["r²SCAN single point with electric field gradients, 2 runs (16 atoms): 18 s (216 k-points) and 32 s (480 k-points) on 16 vCPUs (AMD EPYC).", "r²SCAN single point (16 atoms, 216 k-points): 32 s on 16 vCPUs (AMD EPYC).", "Together these used 22 vCPU-minutes."]}}